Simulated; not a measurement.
{"formula": "Sr3MgPt3", "space_group": "Cmcm", "property": "electric field gradients and quadrupole couplings", "method": {"name": "r²SCAN", "program": "dft", "known_error": "These runs use's own PAW data, which differ from the ground state's."}, "notes": ["The gradients are for atoms at rest. Vzz is the tensor's principal value of largest size. A coupling is the size of eQVzz/h, for the isotope's tabulated quadrupole moment Q (Stone, IAEA, INDC(NDS)-0833, 2021). A site's number counts its element's sites in the structure's order.", "Spin–orbit coupling is left out, which can move the gradients at and beside Pt. In our tests it moved some heavy elements' by next to nothing, and Bi's in Bi₂Se₃ by over half."], "caution": "Some of these results are doubtful; see the notes after them.", "values": {"sites": {"Sr1": {"Vzz_1e21_V_per_m2": -1.63, "asymmetry": 0.14, "isotope": "87Sr", "quadrupole_coupling_size_MHz": 12.0, "highest_NQR_line_MHz": 2.0}, "Sr2": {"Vzz_1e21_V_per_m2": 6.82, "asymmetry": 0.44, "isotope": "87Sr", "quadrupole_coupling_size_MHz": 50.3, "highest_NQR_line_MHz": 8.25}, "Mg": {"Vzz_1e21_V_per_m2": 3.05, "asymmetry": 0.8, "isotope": "25Mg", "quadrupole_coupling_size_MHz": 14.7, "highest_NQR_line_MHz": 4.01}, "Pt1": {"Vzz_1e21_V_per_m2": -31.1, "asymmetry": 0.74, "Vzz_axis": "along c"}, "Pt2": {"Vzz_1e21_V_per_m2": -27.0, "asymmetry": 0.41, "Vzz_axis": "towards a neighbouring Pt"}}}, "structure": {"cell": {"a": 4.416, "b": 11.098, "c": 14.503}, "sites": [["Sr", "4c", 0, 0.0049, 0.25], ["Sr", "8f", 0, 0.2864, 0.1071], ["Mg", "4a", 0, 0, 0], ["Pt", "4c", 0, 0.6984, 0.25], ["Pt", "8f", 0, 0.4229, 0.5858]], "relaxed_in": "r²SCAN", "starting_structure": "a calculated one from the Alexandria database"}, "ground_state": {"method": "r²SCAN", "program": "dft", "energy_above_hull_meV_per_atom": 1, "magnetic_order": "none"}, "notes_on_the_results": {"notes": ["By Löwdin's projections in the DFT code, Pt1's d orbitals hold 9.15 electrons, and dxy + dx²−y² − (dxz + dyz)/2 − dz² is +0.10, with z along the axis of Vzz; Pt2's d orbitals hold 9.25 electrons, and dxy + dx²−y² − (dxz + dyz)/2 − dz² is +0.09, with z along the axis of Vzz. These counts move charge from anions to cations, so they compare only between sites with like neighbours, and to about 0.03 electron. A positive imbalance makes Vzz more positive, but uneven p orbitals, which aren't counted, often outweigh it.", "The gradient at Pt1 and Pt2 is what is left of large parts that cancel.", "At Sr1, Sr2 and Mg, a coarser mesh of k-points may change the gradient by up to a quarter, or by 0.04 × 10²¹ V/m² where it is small.", "We haven't compared a gradient at Pt1 and Pt2 with measurement, so the known error doesn't cover it.", "Where the asymmetry is near 1, Vzz's sign and axis say little."]}, "run_times": {"this_property": ["r²SCAN single point with electric field gradients (14 atoms, 576 k-points): 99 s on 4 vCPUs (Intel Xeon).", "r²SCAN single point with electric field gradients on a coarser k-mesh as a check (14 atoms, 288 k-points): 72 s on 4 vCPUs (Intel Xeon).", "r²SCAN single point (14 atoms, 288 k-points): 20 s on 16 vCPUs (AMD EPYC).", "Together these used 17 vCPU-minutes."]}}